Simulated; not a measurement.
{"formula": "K5CdF8", "space_group": "I-4", "property": "electric field gradients and quadrupole couplings", "method": {"name": "r²SCAN", "program": "dft", "known_error": "In our tests on 74 crystals, none a known magnet or with a U, 83 quadrupole couplings lay typically 10% from the measured ones, but small ones can be far off, and in four salts with nearly degenerate d orbitals Fe's Mössbauer splittings were mostly 1.6 to 3 times too large."}, "notes": ["The gradients are for atoms at rest. Vzz is the tensor's principal value of largest size. A coupling is the size of eQVzz/h, for the isotope's tabulated quadrupole moment Q (Stone, IAEA, INDC(NDS)-0833, 2021). A site's number counts its element's sites in the structure's order.", "The gradients are those of the magnetic state, whose order, uneven filling of the orbitals or slight distortion can give a site a gradient or an asymmetry that the structure's symmetry forbids. Where it makes a site's atoms differ, the largest is given. An NQR line leaves out the hyperfine field of that order, which would split it.", "The remaining notes are on the crystal's structure and ground state.", "r²SCAN can give a metal moments that are too large, or that the real one lacks, and can choose the wrong order."], "caution": "Some of these results are doubtful; see the notes after them.", "structure": {"cell": {"a": 7.589, "c": 7.732}, "sites": [["K", "2a", 0, 0, 0], ["K", "8g", 0.1173, 0.2413, 0.6339], ["Cd", "2c", 0, 0.5, 0.25], ["F", "8g", 0.0618, 0.3468, 0.9731], ["F", "8g", 0.0771, 0.2108, 0.2961]], "relaxed_in": "r²SCAN", "starting_structure": "a calculated one from the Alexandria database"}, "values": {"sites": {"K1": {"Vzz_1e21_V_per_m2": 1.28, "asymmetry": 0.0, "Vzz_axis": "along c", "isotope": "39K", "quadrupole_coupling_size_MHz": 1.87, "highest_NQR_line_MHz": 0.934}, "K2": {"Vzz_1e21_V_per_m2": -2.48, "asymmetry": 0.15, "Vzz_axis": "at 27° to its shortest bond (to F)", "isotope": "39K", "quadrupole_coupling_size_MHz": 3.62, "highest_NQR_line_MHz": 1.82}, "Cd": {"Vzz_1e21_V_per_m2": 4.84, "asymmetry": 0.0}, "F1": {"Vzz_1e21_V_per_m2": 9.88, "asymmetry": 0.32}, "F2": {"Vzz_1e21_V_per_m2": 4.47, "asymmetry": 0.41}}}, "ground_state": {"method": "r²SCAN", "program": "dft", "energy_above_hull_meV_per_atom": 43, "magnetic_order": "ferromagnetic", "kind_of_order_is_decided_in_this_method": false}, "notes_on_the_results": {"notes": ["At Cd, F1 and F2, a coarser mesh of k-points may change the gradient by up to a quarter, or by 0.04 × 10²¹ V/m² where it is small.", "The remaining notes are on the crystal's structure and ground state.", "The magnetic order is undecided, since the lowest states are too close to rank with confidence.", "The ground state's Fermi level lies less than 0.1 eV below a gap of about 5.9 eV, with 1 hole between them for every 14 atoms. The crystal's carriers and moments are those of holes in its anions' p bands. A functional without exact exchange spreads such holes too far, and so can a hybrid on the same symmetric structure. A real crystal would probably trap them, on single anions or in bonds between two, and not be a magnetic metal."]}, "run_times": {"this_property": ["r²SCAN single point with electric field gradients, 2 runs (14 atoms, spin-polarised): 66 s (500 k-points) and 1.8 min (864 k-points) on 16 vCPUs (Intel Xeon)."]}}